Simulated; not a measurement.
{"formula": "LiBF4·H2O", "space_group": "Pnna", "property": "Bader charges", "method": {"name": "r²SCAN, with Bader's analysis of the density", "program": "our DFT code", "known_error": "In our tests on over 100 crystals, our DFT code's and VASP's mean charges of an element differed by 0.01 e in the median, and by about 0.3 e at most, in perchlorates, where our DFT code's match a calculation with all the electrons."}, "notes": ["A Bader charge is not an oxidation state: in a salt it's usually smaller, and in an alloy it also counts how the atoms share the space.", "Our own script averages the atoms' charges, and gives any maximum of the density on a bond between two like atoms of a non-metal or metalloid to those atoms.", "The remaining notes are on the crystal's structure and ground state.", "The gap in r²SCAN is typically 20 to 30% too narrow, by our tests."], "values": {"mean_charges_e": {"Li": 0.92, "H": 0.62, "B": 2.52, "O": -1.23, "F": -0.86}, "mean_basin_volumes_Å3": {"Li": 3.0, "H": 2.1, "B": 1.0, "O": 16.3, "F": 14.9}}, "structure": {"cell": {"a": 10.081, "b": 13.215, "c": 5.045}, "sites": [["Li", "4c", 0.25, 0, 0.0344], ["Li", "4d", 0.1315, 0.25, 0.25], ["H", "8e", 0.0314, 0.0999, 0.0305], ["H", "8e", 0.1234, 0.1465, 0.8222], ["B", "8e", 0.1284, 0.6252, 0.982], ["O", "8e", 0.1213, 0.1239, 0.0046], ["F", "8e", 0.0144, 0.6854, 0.9909], ["F", "8e", 0.127, 0.5573, 0.1945], ["F", "8e", 0.1302, 0.5713, 0.7416], ["F", "8e", 0.2419, 0.6862, 0.9959]], "relaxed_in": "r²SCAN", "starting_structure": "a calculated one from the Materials Project"}, "ground_state": {"method": "r²SCAN", "program": "our DFT code", "energy_above_hull_meV_per_atom": 0, "magnetic_order": "none"}, "run_times": {"this_property": ["Our DFT code, r²SCAN single point with Bader charges (72 atoms, 60 k-points): 36 s on 16 vCPUs (AMD EPYC)."]}}